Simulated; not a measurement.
{"formula": "Ba2CaTe3", "space_group": "P-3m1", "property": "point defect", "of": {"defect": "Co on Ca's site"}, "method": {"name": "r²SCAN+rVV10 supercell at one k-point, searched from several starting structures in PBEsol, corrected for its size, and set against HSE06's band edges", "program": "VASP 6.6.1, with our DFT code for the band edges and the permittivity, and pydefect 0.10.1 for the correction", "known_error": "Twenty-nine levels of Ti to Cu, nearly all in tetrahedral semiconductors, were 0.2 eV from measured ones on average, but both in gaps of over 3.5 eV were 0.8 too high; formation energies were 0.5 eV off for Schottky and Frenkel pairs, nearly all in halides, and a like calculation of neutral oxygen vacancies was 0.8 eV off."}, "notes": ["Charges from +3 to −3 were calculated, in a supercell of 48 atoms whose images lie 9.6 Å apart. There, at one mean-value k-point, away from Γ, VASP relaxed 43 defect structures with PBEsol, and then, with r²SCAN+rVV10, the best at each charge that the defect held. A relaxation stops, often at its first step in the second functional, once it is predicted to gain under 4 meV more in the first or 8 meV in the second, and that gain is counted. One that runs out of steps may have up to 50 meV left. The size correction (after Kumagai and Oba) uses a static permittivity of 11.4 to 11.5 by axis.", "Only the nearest neighbours are listed, so longer bonds may be left out.", "The remaining notes are on the crystal's structure and ground state.", "The gap in r²SCAN+rVV10 is typically 20 to 30% too narrow, by our tests.", "With spin–orbit coupling a gap in r²SCAN+rVV10 is usually too narrow, so it needn't be nearer the real one than the gap without."], "caution": "Some of these results are doubtful; see the notes after them.", "structure": {"cell": {"a": 4.797, "c": 11.804}, "sites": [["Ba", "2d", "1/3", "2/3", 0.3227], ["Ca", "1a", 0, 0, 0], ["Te", "1b", 0, 0, 0.5], ["Te", "2d", "1/3", "2/3", 0.8551]], "relaxed_in": "r²SCAN+rVV10", "starting_structure": "a calculated one from the Open Quantum Materials Database"}, "values": {"stable_charges": null, "transition_levels": null, "formation_energy_with_fermi_level_at_valence_band_top_eV": null, "formation_energy_with_fermi_level_in_mid_gap_eV": null}, "ground_state": {"method": "r²SCAN+rVV10", "program": "our DFT code", "energy_above_hull_meV_per_atom": 24, "magnetic_order": "none"}, "notes_on_the_results": {"notes": ["The band edges are HSE06's, by our DFT code, 2.2 eV apart. Aligned by the mean electrostatic potential, HSE06's valence-band top lies 0.25 eV below r²SCAN+rVV10's, and its conduction-band bottom 0.19 eV above r²SCAN+rVV10's, whose gap is 1.73 eV with the supercell's settings. These values leave out spin–orbit coupling, which narrows the ground state's gap by 0.24 eV. Unless it is said below, a deep level stays put while those edges move, so its depth changes by that edge's shift.", "The defect's levels aren't settled, since at a charge of −3 a run didn't finish or didn't settle.", "The study goes on without counting those runs of the defect, so none of the numbers below is settled. As the Fermi level rises through the gap, the defect's charge goes from +1 to 0, then −1. (+1/0) lies 0.03 eV above the valence-band top and 2.15 eV below the conduction-band bottom. (0/−1) lies 1.25 eV above the valence-band top and 0.93 eV below the conduction-band bottom.", "At a charge of +1, with four unpaired electrons and 77% of the atoms' spin on one Co, it has 4 Te at 2.66 to 2.78 Å, where Ca had 6 Te at 3.26 Å (of which 2 Te are now 4.12 to 4.14 Å away), and lies 0.9 Å off the site. At a charge of 0, with three unpaired electrons and 91% of the atoms' spin on one Co, it has 3 Te at 2.58 to 2.62 Å, where Ca had 6 Te at 3.26 Å (of which 3 Te are now 4.18 to 4.26 Å away), and lies 1.3 Å off the site. At a charge of −1, with two unpaired electrons and 99% of the atoms' spin on one Co, it has 3 Te at 2.59 to 2.62 Å, where Ca had 6 Te at 3.26 Å (of which 3 Te are now 4.43 to 4.50 Å away), and lies 1.6 Å off the site.", "Formation energy, not settled: 1.72 eV with the Fermi level in mid-gap (1.69 eV at the valence-band top and 0.79 eV at the conduction-band bottom), under the conditions of growth that favour the defect most, with chemical potentials, counted from the elements at 0 K, of 0.00 eV for Co and −3.57 eV for Ca, in equilibrium with elemental Co, solid CaTe from the Materials Project and solid CoTe₂ from the Materials Project. These energies put the crystal 24 meV per atom above its competing phases of other formulas, which is within the functional's error, so it is taken as level with them, which narrows the chemical potentials' range or fixes them.", "At a charge of −1 the defect can capture a hole from the valence-band top, which frees 1.25 eV. Its luminescence isn't settled, since its levels aren't, so these numbers are only for information. The atoms then move, by 3.7 amu^½ Å in mass-weighted distance, and give 0.40 eV to phonons, so the emission peaks at 0.85 eV. Of that relaxation, 0.07 eV is the correction for the cell's size, mostly for the ions' polarisation beyond it. The motion and its forces are only those within the cell. By the forces that set off that motion, the phonons' mean energy is 15 meV, and so the Huang–Rhys factor is 26. That makes the band 0.18 eV wide at half its height in the cold, and 0.34 eV at 300 K. The two states' parabolas cross 0.46 eV up, which is the classical barrier to capture without light. Any error in HSE06's gap passes into these energies.", "At a charge of −3 at least one starting structure didn't settle, or rearranged the whole cell, and is left out. Where Co has a partly filled d or f shell, its levels are less sure, since r²SCAN misplaces such a shell. (+1/0) lies inside r²SCAN+rVV10's own valence band, and is in the gap only if it really stays put while that edge moves to HSE06's."]}, "run_times": {"this_property": ["Our DFT code, r²SCAN single point, 2 runs (6 atoms): 6 s (50 k-points) and 13 s (243 k-points) on 4 vCPUs (AMD EPYC).", "Our DFT code, r²SCAN single point with band energies, 2 runs (6 atoms, 50 k-points): 10 s (bands at 20 k-points) and 15 s (bands at 52 k-points) on 4 vCPUs (AMD EPYC).", "Our DFT code, HSE06 single point with band energies (6 atoms, 50 k-points, bands at 1 k-point): 29 s on 16 vCPUs (AMD EPYC).", "Our DFT code, r²SCAN single point with band energies (6 atoms, 72 k-points, bands at 4 k-points): 6 s on 4 vCPUs (AMD EPYC).", "Our DFT code, r²SCAN DFPT Γ-point phonons, permittivity and Born charges with their ground state (6 atoms, 72 k-points, further k-points of its own for the field's response): 21 s on 16 vCPUs (AMD EPYC).", "pydefect, finite-size charge corrections, 46 runs: 2 to 5 s each on 4 vCPUs, summing to 1.9 min.", "Its runs, timed or not, include those on the perfect crystal, and any on an element, but not those behind its hull of competing phases."]}}